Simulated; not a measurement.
{"formula": "K2Pd2Tl", "space_group": "R-3m", "property": "electric field gradients and quadrupole couplings", "method": {"name": "r²SCAN+rVV10", "program": "our DFT code", "known_error": "In our tests on 74 crystals, 83 quadrupole couplings of various elements lay typically 10% from the measured ones, and within 25% four times in five, though small ones can be far off."}, "notes": ["The gradients are for atoms at rest. Vzz is the tensor's principal value of largest size. A coupling is the size of eQVzz/h, for the isotope's tabulated quadrupole moment Q (Stone, IAEA, INDC(NDS)-0833, 2021).", "Spin–orbit coupling is left out, which can move the gradients at and beside Tl. In our tests it moved some heavy elements' by next to nothing, and Bi's in Bi₂Se₃ by over half.", "The gradient at Pd is what is left of large parts that cancel. In our repeats of gradients over 0.3 × 10²¹ V/m² that passed our other checks, our DFT code's and VASP's sizes differed by over a quarter at 3 of 36 sites of Pd and 12 of 55 of Pt.", "We haven't compared a gradient at Tl with measurement, so the known error doesn't cover it."], "caution": "Some of these results are doubtful; see the notes after them.", "values": {"sites": {"K": {"Vzz_1e21_V_per_m2": -1.19, "asymmetry": 0.0, "Vzz_axis": "along c (towards a neighbouring Pd)", "isotope": "39K", "quadrupole_coupling_size_MHz": 1.74, "highest_NQR_line_MHz": 0.868}, "Pd": {"Vzz_1e21_V_per_m2": 5.7, "asymmetry": 0.0, "isotope": "105Pd", "quadrupole_coupling_size_MHz": 91.0, "highest_NQR_line_MHz": 27.3}, "Tl": {"Vzz_1e21_V_per_m2": 49.8, "asymmetry": 0.0}}}, "structure": {"cell": {"a": 4.664, "c": 29.917}, "sites": [["K", "6c", 0, 0, 0.4235], ["Pd", "6c", 0, 0, 0.3198], ["Tl", "3a", 0, 0, 0]], "relaxed_in": "r²SCAN+rVV10", "starting_structure": "a calculated one from the Alexandria database"}, "ground_state": {"method": "r²SCAN+rVV10", "program": "our DFT code", "energy_above_hull_meV_per_atom": 26, "magnetic_order": "none"}, "notes_on_the_results": {"notes": ["At Pd and Tl, a coarser mesh of k-points may change the gradient by up to a quarter, or by 0.04 × 10²¹ V/m² where it is small."]}, "run_times": {"this_property": ["Our DFT code, r²SCAN+rVV10 single point with electric field gradients, 2 runs (5 atoms): 8 s (2,700 k-points) and 8 s (1,323 k-points) on 16 vCPUs (AMD EPYC)."]}}